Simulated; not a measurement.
{"formula": "C12H38B4N2O6", "space_group": "P-1", "property": "spin–orbit splittings at the band edges", "method": {"name": "r²SCAN with spin–orbit coupling", "program": "dft", "known_error": "In our tests on 11 semiconductors with no atom heavier than tellurium, r²SCAN's split-off energies were typically 5% under the measured ones (in Carrier and Wei, arXiv:cond-mat/0403409), while its gaps are usually too narrow, and its spin splittings have had only one test against measurement (Sakano et al., arXiv:1205.3005)."}, "notes": ["The bands, and so the gap, were made self-consistent with spin–orbit coupling, with no atom moved.", "The crystal has an inversion, which with time reversal keeps every level twofold, so no band's spins are split.", "Coordinates of k are in the reciprocal axes of the conventional cell.", "The remaining notes are on the crystal's structure and ground state.", "In a crystal of molecules, the gap in r²SCAN+rVV10 was typically 35 to 45% narrower than by G₀W₀ in our tests."], "structure": {"cell": {"a": 8.356, "b": 8.286, "c": 8.762, "alpha": 116.97, "beta": 97.39, "gamma": 108.24}, "sites": [["C", "2i", 0.0496, 0.2802, 0.0523], ["C", "2i", 0.1348, 0.7314, 0.991], ["C", "2i", 0.2634, 0.2858, 0.2593], ["C", "2i", 0.29, 0.2494, 0.4115], ["C", "2i", 0.3065, 0.3824, 0.718], ["C", "2i", 0.3108, 0.562, 0.8791], ["H", "2i", 0.0625, 0.1625, 0.9346], ["H", "2i", 0.0692, 0.7178, 0.6422], ["H", "2i", 0.1163, 0.8641, 0.4429], ["H", "2i", 0.1461, 0.4257, 0.0854], ["H", "2i", 0.1714, 0.7458, 0.123], ["H", "2i", 0.1848, 0.1073, 0.3759], ["H", "2i", 0.1961, 0.2463, 0.6869], ["H", "2i", 0.2115, 0.6131, 0.5896], ["H", "2i", 0.2305, 0.8631, 0.9988], ["H", "2i", 0.2945, 0.1831, 0.1469], ["H", "2i", 0.2917, 0.7328, 0.3812], ["H", "2i", 0.2999, 0.0643, 0.8391], ["H", "2i", 0.3536, 0.439, 0.3044], ["H", "2i", 0.3563, 0.5614, 1.0025], ["H", "2i", 0.3626, 0.988, 0.612], ["H", "2i", 0.4061, 0.6994, 0.8952], ["H", "2i", 0.4184, 0.241, 0.4376], ["H", "2i", 0.4308, 0.3664, 0.7465], ["H", "2i", 0.4794, 0.9387, 0.7888], ["B", "2i", 0.2226, 0.8117, 0.4868], ["B", "2i", 0.3402, 0.9397, 0.7368], ["O", "2i", 0.0845, 0.2559, 0.2021], ["O", "2i", 0.1381, 0.5559, 0.8535], ["O", "2i", 0.2868, 0.4089, 0.5685], ["N", "2i", 0.1843, 0.7318, 0.6115]], "relaxed_in": "r²SCAN+rVV10", "starting_structure": "a measured one from the Crystallography Open Database"}, "values": {"r²SCAN_gap_without_the_coupling_eV": 6.06, "r²SCAN_gap_with_the_coupling_eV": 6.06, "valence_top_at": "near k = (0.33, −0.42, 0.33)", "conduction_bottom_at": "zone-boundary point k = (0, 0.5, −0.5)", "valence_spin_splitting_meV": 0, "valence_spin_splitting_coefficient_α_eV_Å": 0, "conduction_spin_splitting_meV": 0, "conduction_spin_splitting_coefficient_α_eV_Å": 0}, "ground_state": {"method": "r²SCAN+rVV10", "program": "dft", "energy_above_hull_meV_per_atom": 326, "magnetic_order": "none"}, "notes_on_the_results": {"notes": ["Without the coupling, neither edge is a threefold level that lies clear of the other bands, so no split-off energy is given.", "The remaining notes are on the crystal's structure and ground state.", "Its volume ends 7% smaller than in the measured structure from which it began. The calculation leaves out thermal and zero-point expansion."]}, "run_times": {"this_property": ["r²SCAN single point, 2 runs (62 atoms): 5 s (3×3×3 k-mesh) and 13 s (96 k-points) on 16 vCPUs (AMD EPYC).", "r²SCAN single point with band energies, 3 runs (62 atoms, 3×3×3 k-mesh): from 9 s (bands at 30 k-points) to 28 s (bands at 108 k-points) on 16 vCPUs (AMD EPYC), summing to 48 s.", "r²SCAN+SOC single point with band energies (62 atoms, 3×3×3 k-mesh, with a search for the band edges over many further k-points): 15 s on 16 vCPUs (AMD EPYC).", "Together these used 22 vCPU-minutes."]}}